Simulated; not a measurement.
{"formula": "Sr5SnSe6", "space_group": "C2/m", "property": "Bader charges", "method": {"name": "r²SCAN+rVV10, with Bader's analysis of the density", "program": "our DFT code", "known_error": "In our tests on over 100 crystals, our DFT code's and VASP's mean charges of an element differed by 0.01 e in the median, and by about 0.3 e at most, in perchlorates, where our DFT code's match a calculation with all the electrons."}, "notes": ["A Bader charge is not an oxidation state: in a salt it's usually smaller, and in an alloy it also counts how the atoms share the space.", "Our own script averages the atoms' charges, and gives any maximum of the density on a bond between two like atoms of a non-metal or metalloid to those atoms.", "The values leave out spin–orbit coupling.", "The remaining notes are on the crystal's structure and ground state.", "The gap in r²SCAN+rVV10 is typically 20 to 30% too narrow, by our tests."], "structure": {"cell": {"a": 7.608, "b": 13.177, "c": 7.607, "beta": 109.46}, "sites": [["Sr", "2a", 0, 0, 0], ["Sr", "4g", 0, 0.3343, 0], ["Sr", "4h", 0, 0.1669, 0.5], ["Sn", "2d", 0, 0.5, 0.5], ["Se", "4i", 0.2522, 0, 0.7477], ["Se", "8j", 0.2479, 0.3349, 0.7483]], "relaxed_in": "r²SCAN+rVV10", "starting_structure": "a calculated one from the Alexandria database"}, "values": {"mean_charges_e": {"Sr": 1.5, "Sn": 0.95, "Se": -1.41}, "mean_basin_volumes_Å3": {"Sr": 19.4, "Sn": 25.0, "Se": 39.5}}, "ground_state": {"method": "r²SCAN+rVV10", "program": "our DFT code", "energy_above_hull_meV_per_atom": 24, "magnetic_order": "none"}, "run_times": {"this_property": ["Our DFT code, r²SCAN+rVV10 single point with Bader charges (12 atoms, 5×5×5 k-mesh): 14 s on 16 vCPUs (AMD EPYC)."]}}